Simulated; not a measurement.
{"conductor": "Ag (fcc)", "boundary": "Σ59 (7-13)[11-2] symmetric tilt boundary", "disorientation_deg": 46.0, "series": ["The resistance of grain boundaries in Ag (fcc): symmetric tilt about [11-2]", "The resistance of the Σ59 (7-13)[11-2] symmetric tilt boundary in cubic conductors"], "method": "Landauer transmission at zero bias between two semi-infinite perfect crystals, from plane-wave PAW DFT in our DFT code, in r²SCAN, PBEsol and LAK (the meta-GGA of Lebeda, Aschebrock and Kümmel), all on one structure. The junction's potential comes from a slab of 203 atoms, with about 15 Å or more of each crystal, k-points that span 38 Å or more, a Gaussian smearing of 0.1 eV and no search for lower electronic states. Each crystal's potential comes from a bulk run of its own. The plane waves fade out smoothly around 420 eV in r²SCAN, 330 eV in PBEsol and 570 eV in LAK. The conductance per area, G, is averaged over the electrons' energies at 300 K, with the atoms at rest, and is summed over 1,399 inequivalent k-points in r²SCAN, which the program refined. With G₁ and G₂ the perfect crystals' ballistic conductances, the specific resistance is 1/G − (1/G₁ + 1/G₂)/2, a formula that takes the arriving electrons' directions to be randomised. 1 fΩ m² is 10⁻¹⁵ Ω m². In r²SCAN, PBEsol and LAK we left out the program's second self-consistent run, at 300 K and on refined k-points.", "structure_found_by": "The clean boundary is flat, ordered and at 0 K. 3,601 trials on interatomic potentials, ranked by the learned potential PET-MAD, proposed its forms. r²SCAN relaxed the best in a periodic bicrystal, whose boundaries are about 13 Å apart, and this is the lowest that ended soundly, or the simplest that ties with it. It was then set between two perfect crystals at r²SCAN's lattice, which were held at the offset of that bicrystal's grains, and r²SCAN relaxed the 25 Å between them again, in a slab with about 7 Å or more of each.", "tests": "On 15 ordered grain boundaries in 11 conductors, 25 Å of each crystal in the slab changed the resistance by at most 0.5%. Relaxing a region about 10 Å thicker around each of those boundaries changed its resistance by at most 2%. As a second code, SIESTA with TBtrans repeated 200 of our smaller ordered boundaries in PBEsol, on the same structures and by the same formula. Of those, 95 had a guest, and 183 were drawn at random. It gave no result on 2 more. Our DFT code's whole resistance differed from SIESTA's by a median 1.3%, and by at most 20%.", "lab_check": "This method missed its lab check. As a share of what measured polycrystals show for each boundary crossed, which is itself uncertain by up to twofold, the median resistance of clean coincidence boundaries was about 90% in Al, 20% in Cu and 20% in Ni. Against less certain measurements it was about 50% in Au and 80% in Mo. Aluminium's coherent twin resisted 9 times as much as in its one measurement, in each of two programs. Earlier studies by this method missed too, as real boundaries in bulk metals resisted more than the calculated ones.", "results": {"r²SCAN": {"specific_resistance_fOhm_m2": 0.157, "conductance_per_fOhm_m2": 0.7758, "perfect_crystal's_ballistic_conductance_per_fOhm_m2": 0.883, "percent_of_channels_reflected": 12.2, "program's_estimate_of_the_k_sum's_error_in_the_conductance_percent": 0.2}, "PBEsol": {"specific_resistance_fOhm_m2": 0.167, "conductance_per_fOhm_m2": 0.7684, "perfect_crystal's_ballistic_conductance_per_fOhm_m2": 0.881, "percent_of_channels_reflected": 12.8, "program's_estimate_of_the_k_sum's_error_in_the_conductance_percent": 0.4}, "LAK": {"specific_resistance_fOhm_m2": 0.151, "conductance_per_fOhm_m2": 0.7791, "perfect_crystal's_ballistic_conductance_per_fOhm_m2": 0.883, "percent_of_channels_reflected": 11.7, "program's_estimate_of_the_k_sum's_error_in_the_conductance_percent": 0.3}}, "range_across_methods_as_percent_of_their_mean": 10.3, "resistivity_that_one_such_boundary_across_a_line_every_10_nm_would_add_uOhm_cm": {"r²SCAN": 1.57, "PBEsol": 1.67, "LAK": 1.51}, "copper_calculated_likewise": {"boundary": "Σ59 (7-13)[11-2] symmetric tilt boundary", "specific_resistance_fOhm_m2": {"r²SCAN": 0.151, "PBEsol": 0.149, "LAK": 0.156}, "this_boundary's_over_that": {"r²SCAN": 1.0, "PBEsol": 1.1, "LAK": 0.97}}, "the_boundary": {"about": "In r²SCAN, for the clean boundary in the periodic bicrystal. A bond joins atoms within 3.5 Å. An atom is disturbed if its neighbours lie, as a root mean square, over a tenth of the shortest bond from their places in either grain.", "lattice_constants_A": [4.105, 4.105, 4.105], "energy_J_m2": 0.581, "excess_volume_A3_per_A2": 0.35, "repeat's_area_A2": 64.7, "the_boundary's_plane_is": "no mirror or glide plane", "disturbed_atoms_per_nm2": 30.9, "net_bonds_missing_per_nm2": 15.5, "shortest_distances_A": {"bicrystal": {"Ag–Ag": 2.63}, "bulk": {"Ag–Ag": 2.9}}}, "its_electrons": {"method": "r²SCAN", "percent_reflected_at_0.15_eV_below_the_Fermi_level_at_it_and_0.15_eV_above": [11, 12, 13], "least_and_most_Bader_charge_e": {"between_the_crystals": {"Ag": [-0.06, 0.04]}, "in_the_lower_crystal": {"Ag": 0.0}}}, "structure": {"repeat_in_the_plane_A": [[5.0276, 0.0, 0.0], [1.6759, 12.8727, 0.0]], "lower_crystal": {"fills_the_heights_below_A": 0.645, "vectors_A": [[-5.0276, 0.0, 0.0], [-0.8379, -6.4363, 0.0], [-0.8379, 2.7273, 0.5344]], "atoms_A": [["Ag", 4.882, 0.08, 6.257]]}, "atoms_between_A": [["Ag", 3.207, 11.43, 0.912], ["Ag", 2.365, 4.989, 0.913], ["Ag", 0.692, 1.283, 1.449], ["Ag", 1.529, 7.712, 1.446], ["Ag", 4.876, 4.004, 1.979], ["Ag", 5.72, 10.443, 1.971], ["Ag", 4.039, 6.728, 2.515], ["Ag", 3.206, 0.306, 2.515], ["Ag", 3.204, 9.46, 3.046], ["Ag", 2.362, 3.029, 3.056], ["Ag", 2.367, 12.194, 3.579], ["Ag", 1.525, 5.743, 3.587], ["Ag", 4.879, 2.052, 4.132], ["Ag", 5.718, 8.475, 4.108], ["Ag", 4.039, 4.764, 4.668], ["Ag", 4.878, 11.211, 4.637], ["Ag", 3.203, 7.491, 5.186], ["Ag", 2.365, 1.071, 5.192], ["Ag", 2.362, 10.222, 5.71], ["Ag", 1.53, 3.787, 5.751], ["Ag", 4.871, 0.079, 6.243], ["Ag", 5.725, 6.512, 6.249], ["Ag", 4.883, 9.245, 6.757], ["Ag", 4.047, 2.812, 6.829], ["Ag", 4.016, 11.969, 7.301], ["Ag", 3.202, 5.543, 7.345], ["Ag", 2.384, 8.275, 7.863], ["Ag", 1.537, 1.809, 7.873], ["Ag", 1.513, 10.974, 8.387], ["Ag", 0.69, 4.574, 8.428], ["Ag", 4.917, 7.296, 8.881], ["Ag", 4.017, 0.776, 8.89], ["Ag", 4.078, 10.063, 9.423], ["Ag", 3.207, 3.636, 9.525], ["Ag", 2.353, 6.333, 10.035], ["Ag", 3.104, 12.607, 10.058], ["Ag", 0.675, 2.547, 10.44], ["Ag", 1.617, 9.131, 10.585], ["Ag", 4.846, 5.452, 11.163], ["Ag", 5.628, 11.665, 11.252], ["Ag", 3.106, 1.516, 11.387], ["Ag", 4.143, 8.159, 11.392], ["Ag", 2.192, 4.374, 12.283], ["Ag", 3.206, 10.591, 12.672], ["Ag", 0.737, 0.531, 12.708], ["Ag", 1.775, 7.2, 12.706], ["Ag", 4.631, 3.265, 12.843], ["Ag", 4.381, 8.09, 14.012], ["Ag", 3.332, 1.197, 14.068], ["Ag", 5.756, 11.375, 14.092], ["Ag", 5.284, 5.391, 14.324], ["Ag", 1.886, 8.98, 14.901], ["Ag", 0.999, 2.383, 14.979], ["Ag", 3.244, 12.351, 15.269], ["Ag", 2.725, 6.197, 15.352], ["Ag", 3.534, 3.48, 15.809], ["Ag", 4.34, 9.899, 16.07], ["Ag", 4.301, 0.612, 16.547], ["Ag", 5.232, 7.165, 16.542], ["Ag", 1.024, 4.42, 16.967], ["Ag", 1.774, 10.809, 17.084], ["Ag", 1.838, 1.647, 17.524], ["Ag", 2.681, 8.101, 17.587], ["Ag", 3.517, 5.373, 18.045], ["Ag", 4.284, 11.825, 18.123], ["Ag", 4.346, 2.663, 18.574], ["Ag", 5.177, 9.075, 18.701], ["Ag", 0.995, 6.34, 19.173], ["Ag", 1.805, 12.806, 19.186], ["Ag", 2.659, 10.062, 19.735], ["Ag", 1.825, 3.627, 19.66], ["Ag", 3.497, 7.316, 20.242], ["Ag", 2.657, 0.923, 20.223], ["Ag", 4.328, 4.6, 20.746], ["Ag", 5.172, 11.058, 20.789], ["Ag", 5.171, 1.898, 21.293], ["Ag", 6.014, 8.307, 21.33], ["Ag", 2.662, 12.041, 21.844], ["Ag", 1.814, 5.576, 21.836], ["Ag", 3.5, 9.297, 22.383], ["Ag", 2.652, 2.869, 22.365], ["Ag", 4.329, 6.564, 22.908], ["Ag", 3.5, 0.151, 22.906], ["Ag", 5.165, 3.845, 23.441], ["Ag", 6.014, 10.287, 23.451], ["Ag", 0.984, 1.123, 23.982], ["Ag", 1.822, 7.549, 23.987], ["Ag", 3.501, 11.269, 24.512], ["Ag", 2.656, 4.826, 24.513], ["Ag", 4.336, 8.539, 25.048], ["Ag", 3.496, 2.105, 25.047]], "upper_crystal": {"fills_the_heights_above_A": 25.315, "vectors_A": [[5.0276, 0.0, 0.0], [0.8379, 6.4363, 0.0], [0.8379, -2.7273, 0.5344]], "atoms_A": [["Ag", 1.822, 12.793, 19.169]]}}, "run_times": ["r²SCAN relaxation between two leads, in our DFT code (143 atoms): 593 s on 32 vCPUs (AMD EPYC 9755).", "r²SCAN transmission in our DFT code (203 atoms): 537 s on one H100.", "PBEsol transmission in our DFT code (203 atoms): 369 s on one H100.", "LAK transmission in our DFT code (203 atoms): 657 s on one H100."]}